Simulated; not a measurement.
{"material": "amorphous Ni₆₅Hf₁₆N₁₀Co₉", "nominal_atomic_percent": {"Co": 9.0, "Hf": 16.0, "N": 10.0, "Ni": 65.0}, "how_its_cells_were_made": "The learned potential PET-OMat-S 1.0 cooled 6 melts of about 100 atoms (starting temperature 3300 to 3800 K) at 74 to 84 K/ps, with its pressure corrected to DFT's, to 45% of their starting temperature, and then to 300 K in a few ps. VASP, in r²SCAN at one k-point, with collinear spin from a ferromagnetic start, then relaxed each glass's atoms and volume at 0 K. Springs keep nitrogen atoms from pairing while a cell is hot, so a real melt might lose that nitrogen as gas. So fast a quench leaves more disorder than a real glass has, and the composition may really crystallise or unmix.", "cell": "Number 1 of 6. One cell's values scatter about the glass's.", "atoms_in_the_cell": {"Co": 9, "Hf": 16, "N": 9, "Ni": 64}, "structure": {"method": "A learned potential's quench, relaxed in r²SCAN by VASP.", "cubic_cell_side_angstrom": 10.507, "positions_angstrom": {"Co": [[6.32, 2.48, 6.32], [6.35, 6.02, 8.24], [5.14, 2.92, 4.18], [0.05, 8.82, 1.75], [0.55, 5.95, 6.73], [8.07, 8.68, 5.49], [2.25, 8.22, 2.65], [7.87, 7.88, 8.75], [7.7, 4.35, 7.21]], "Hf": [[1.1, 2.64, 2.03], [6.73, 3.32, 2.06], [2.6, 1.12, 10.16], [4.46, 1.4, 7.67], [1.87, 8.25, 10.08], [2.16, 0.19, 5.61], [0.51, 10.34, 8.15], [8.98, 2.05, 6.99], [0.2, 5.71, 2.6], [8.04, 7.36, 1.15], [6.04, 9.92, 2.02], [7.87, 1.06, 4.1], [5.25, 7.8, 10.31], [3.96, 6.96, 7.69], [2.94, 5.95, 1.25], [1.54, 2.88, 7.43]], "N": [[7.19, 1.2, 2.14], [1.22, 7.23, 1.36], [7.05, 6.58, 9.9], [0.4, 1.2, 6.43], [3.34, 6.73, 9.77], [2.44, 0.86, 8.0], [6.04, 7.71, 1.78], [1.49, 4.48, 1.21], [8.97, 2.75, 4.93]], "Ni": [[4.14, 3.77, 2.21], [0.35, 0.37, 0.49], [1.83, 5.63, 8.66], [5.04, 0.27, 10.12], [6.91, 7.44, 3.56], [5.31, 4.72, 6.36], [8.58, 10.36, 1.4], [1.54, 4.13, 4.42], [2.5, 3.67, 10.21], [1.93, 0.14, 2.32], [9.56, 9.07, 10.05], [4.93, 6.95, 5.24], [9.77, 10.4, 5.53], [0.35, 2.1, 4.71], [4.81, 0.89, 5.13], [10.23, 8.22, 6.29], [3.8, 10.02, 3.51], [4.08, 1.37, 1.81], [6.73, 0.1, 6.31], [0.22, 2.37, 9.59], [3.27, 5.73, 3.83], [0.25, 4.55, 10.28], [10.44, 7.47, 8.48], [8.77, 8.99, 3.35], [1.89, 8.27, 7.06], [10.02, 4.34, 8.0], [1.24, 6.64, 4.73], [6.42, 7.9, 6.77], [9.0, 0.83, 9.55], [3.35, 9.65, 8.53], [8.05, 5.45, 3.14], [2.75, 5.32, 6.21], [5.74, 9.45, 8.29], [7.26, 9.74, 10.04], [8.69, 5.68, 9.41], [9.22, 2.17, 1.08], [7.17, 6.01, 5.43], [4.77, 2.79, 10.43], [10.24, 0.41, 3.05], [7.36, 3.73, 4.68], [4.37, 9.3, 6.32], [3.59, 9.55, 1.06], [4.49, 5.16, 9.88], [9.39, 3.39, 3.2], [6.71, 4.74, 10.44], [5.52, 5.83, 1.73], [0.59, 8.89, 4.15], [6.92, 1.17, 8.45], [8.33, 3.19, 9.45], [8.75, 6.49, 7.02], [2.96, 8.15, 4.85], [5.91, 9.31, 4.56], [10.28, 6.79, 0.21], [2.86, 1.94, 3.81], [3.49, 3.08, 5.79], [5.57, 5.13, 3.9], [9.32, 6.88, 4.57], [4.51, 7.76, 2.94], [6.93, 1.55, 0.25], [6.02, 3.45, 8.52], [8.85, 4.59, 1.09], [9.62, 4.51, 5.49], [8.48, 9.78, 7.66], [3.74, 4.0, 8.06]]}}, "density": {"method": "The volume that VASP's r²SCAN gave after the learned potential's quench.", "known_error": "Against 31 measured amorphous metals it was 3% high on average, and its root-mean-square error in a change was 9%.", "g_per_cm3": 10.4}}